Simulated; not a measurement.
{"formula": "SrGd2O4", "space_group": "Fd-3m", "property": "electric field gradients and quadrupole couplings", "method": {"name": "r²SCAN", "program": "dft", "known_error": "In our tests on 74 crystals, none a known magnet or with a U, 83 quadrupole couplings lay typically 10% from the measured ones, but small ones can be far off, and in four salts with nearly degenerate d orbitals Fe's Mössbauer splittings were mostly 1.6 to 3 times too large."}, "notes": ["The gradients are for atoms at rest. Vzz is the tensor's principal value of largest size. A coupling is the size of eQVzz/h, for the isotope's tabulated quadrupole moment Q (Stone, IAEA, INDC(NDS)-0833, 2021).", "Spin–orbit coupling is left out, which can move the gradients at and beside Gd. In our tests it moved some heavy elements' by next to nothing, and Bi's in Bi₂Se₃ by over half.", "The gradient at Gd is less sure than the known error says: in our tests on three metals, Gd's was 0.4 to 1.6 times the measured one.", "The gradients are those of the magnetic state, whose order, uneven filling of the orbitals or slight distortion can give a site a gradient or an asymmetry that the structure's symmetry forbids. Where it makes a site's atoms differ, the largest is given. An NQR line leaves out the hyperfine field of that order, which would split it.", "The remaining notes are on the crystal's structure and ground state.", "The gap in r²SCAN is typically 20 to 30% too narrow, by our tests.", "r²SCAN can choose the wrong magnetic order, or give one to a crystal that really has none."], "structure": {"origin_choice": 2, "cell": {"a": 9.913}, "sites": [["Sr", "8a", 0.125, 0.125, 0.125], ["Gd", "16d", 0.5, 0.5, 0.5], ["O", "32e", 0.2661, 0.2661, 0.2661]], "relaxed_in": "r²SCAN", "starting_structure": "a guess, made by putting other elements into a known structure and scaling its cell"}, "values": {"sites": {"Sr": {"Vzz_1e21_V_per_m2": 0.0}, "Gd": {"Vzz_1e21_V_per_m2": -17.0, "asymmetry": 0.0, "isotope": "155Gd", "quadrupole_coupling_size_MHz": 521, "highest_NQR_line_MHz": 261}, "O": {"Vzz_1e21_V_per_m2": -1.11, "asymmetry": 0.01, "Vzz_axis": "along ⟨111⟩ (towards a neighbouring Sr)", "isotope": "17O", "quadrupole_coupling_size_MHz": 0.686, "highest_NQR_line_MHz": 0.206}}}, "ground_state": {"method": "r²SCAN", "program": "dft", "energy_above_hull_meV_per_atom": 26, "magnetic_order": "antiferromagnetic"}, "notes_on_the_results": {"notes": ["Among the atoms of O, Vzz lies along 4 different directions.", "By Löwdin's projections, O's p orbital along the axis of Vzz holds 1.68 electrons, and the two across it 1.66 each on average. These counts move charge from anions to cations, so they compare only between sites with like neighbours, and to about 0.03 electron. In our tests an imbalance of under 0.2 electron followed the gradient poorly.", "The remaining notes are on the crystal's structure and ground state.", "The crystal lies 26 meV per atom above another structure of this formula, a measured one (COD 1532402) in space group Pnma."]}, "run_times": {"this_property": ["r²SCAN single point with electric field gradients (14 atoms, 6×6×6 k-mesh, spin-polarised): 20 s on 16 vCPUs (AMD EPYC).", "r²SCAN single point (14 atoms, 6×6×6 k-mesh, spin-polarised): 24 s on 16 vCPUs (AMD EPYC).", "Together these used 12 vCPU-minutes."]}}